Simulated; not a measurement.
{"formula": "SrPdGa", "space_group": "Pbcm", "property": "plasma frequency and Fermi velocity", "method": {"name": "r²SCAN", "program": "The DFT code and BoltzTraP2 26.3.1", "known_error": "In our tests on 28 metals, its plasma frequencies missed the measured ones by 13% in the median and were mostly too high, most of all in the magnets Fe and FeSn, at 1.7 and 2.6 times the measured."}, "notes": ["BoltzTraP2 interpolated the bands from 354 irreducible k-points. The sums over the Fermi surface are at 300 K, without spin–orbit coupling. The plasma frequency is Drude's, unscreened. All electrons are taken to have one mean free path λ, which isn't calculated. Correlations that make electrons heavier are left out."], "structure": {"cell": {"a": 5.932, "b": 7.938, "c": 5.791}, "sites": [["Sr", "4d", 0.1445, 0.0944, 0.25], ["Pd", "4d", 0.3741, 0.4759, 0.25], ["Ga", "4c", 0.6021, 0.25, 0]], "relaxed_in": "r²SCAN", "starting_structure": "a calculated one, made by putting other elements into a structure from the Materials Project or the Crystallography Open Database and relaxing it with the learned potential PET-OMat"}, "values": {"plasma_frequency_eV": 3.32, "rms_fermi_velocity_1e5_m_per_s": 5.18, "resistivity_times_mean_free_path_1e-16_ohm_m2": 26.0, "lowest_plasma_frequency_eV": 1.64, "highest_plasma_frequency_eV": 4.43, "resistivity_times_mean_free_path_along_best_axis_1e-16_ohm_m2": 16.7, "resistivity_times_mean_free_path_along_worst_axis_1e-16_ohm_m2": 70.0}, "ground_state": {"method": "r²SCAN", "program": "dft", "energy_above_hull_meV_per_atom": 51, "magnetic_order": "none"}, "notes_on_the_results": {"notes": ["The plasma frequency is 4.43 eV along b, 3.29 along c and 1.64 along a, with a root mean square of 3.32. On their own k-mesh, these sums have 0.36 states per eV and atom at the Fermi level.", "The resistivity times λ is 16.7 × 10⁻¹⁶ Ω m² along b, 24.4 along c and 70.0 along a, with a harmonic mean of 26.0.", "The remaining notes are on the crystal's structure and ground state.", "The crystal lies 51 meV per atom above another structure of this formula, one built by analogy with a form of LaNiGa, in space group P2_1/c."]}, "run_times": {"this_property": ["r²SCAN single point with band energies, 5 runs (12 atoms, 180 k-points): from 11 s (bands at 60 k-points) to 32 s (bands at 354 k-points) on 16 vCPUs, summing to 1.7 min.", "BoltzTraP2, band interpolation and Boltzmann transport, 3 runs (12 atoms): from 3 s (7 bands, 148 irreducible k-points) to 4 s (6 bands, 60 irreducible k-points) on 4 vCPUs (AMD EPYC), summing to 10 s.", "Together these used 28 vCPU-minutes."]}}